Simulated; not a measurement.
{"property": "capture of carriers at a defect's level", "host": "wurtzite AlN", "formula": "AlN", "space_group": "P6_3mc", "defect": "Mg on a site of Al next to Zr on a site of Al", "symbol": "Mg_Al–Zr_Al", "level": "(+1/0)", "series": ["Capture at the levels of Mg_Al–Zr_Al in wurtzite AlN", "Capture at the (+1/0) level of Mg_Al in wurtzite AlN, alone and with a neighbouring defect", "Capture at the (+1/0) level of Zr_Al in wurtzite AlN, alone and with a neighbouring defect"], "method": "Every value is calculated by DFT, and not measured, in our plane-wave PAW DFT code. Each is under its method's name: the screened hybrid HSE06; DD-r²SCAN, which is r²SCAN with a share of 1/ε∞ = 0.236 of unscreened exact exchange; the middle-range hybrid HISS; or plain r²SCAN, whose gap is too narrow. The cell has 160 sites, on r²SCAN's lattice, with one mean-value k-point and smooth cutoffs centred on 480 eV (HSE06 and HISS) and 510 eV (DD-r²SCAN and r²SCAN). Each charge's start came from a search of many sites, shapes and spins in r²SCAN and HSE06, on an earlier build. HSE06 relaxed those starts. To find two states that a downhill path joins, one charge's structure is then given the other charge and relaxed. Each method relaxed both states at those spins, and followed each along the line through the minima, with closed shells kept unpolarised. Lower electronic states were searched for at both minima's structures, and not at the other points. The points take a looser SCF tolerance than the default, which moved a test's energy by under 0.2 meV. Where the carrier leaves its orbital on the defect, the difference of the two curves is extended as a straight line. Levels have Kumagai and Oba's correction (Phys. Rev. B 89, 195205), and count from that method's own band edges. The ions beyond the cell are added, as a second vibration that a point charge displaces, to the relaxation energies, Huang–Rhys factors, light, barriers and cross-sections. Cross-sections follow Alkauskas, Yan and Van de Walle (Phys. Rev. B 90, 075202), on each method's anharmonic curves. All take HSE06's electron–phonon coupling with the bands within 26 meV of the edge, uncorrected for the cell's charge, and a point charge's Sommerfeld factor at HSE06's harmonic mean mass. That analysis is by our own code. There is no spin–orbit coupling, dispersion term, vibrational entropy or narrowing of the gap by vibrations.", "lab_check": {"result": "This kind missed most of the marks that were set before it was compared with measurements. Only its levels passed. The figures are HSE06's, mostly for Si, Ge and GaN, and no gate oxide or silicon nitride was checked.", "levels": "Passed in HSE06 and DD-r²SCAN, and missed in the other two. 55 of 57 were found, and missed by 0.13 eV on average (10% of the gap), and by up to 0.67. DD-r²SCAN's missed by 0.13, HISS's by 0.18 and r²SCAN's by 0.28. Differences within a host missed by 0.14 eV, which is 90% of their mean size, though those over 0.2 eV had the right sign in 93% of pairs. The only three in oxides (Ga₂O₃ and ZnO) were all about 0.4 eV too shallow (34 to 71% of their depth). HSE06's gaps of GaN and AlN are 8% too narrow, and the other hybrids' 5 to 16% too wide. Oxides' gaps may be further off.", "relaxation_energies": "Missed. 20 were too large by 0.17 eV on average (53% of the measured mean), as an offset and not a factor, and the other hybrids' were larger still. In GaN about 0.07 eV of that comes from how the measured ones are defined. Changes within a host were good to 28%, and those over 0.1 eV had the right sign in 96% of pairs. Ten phonon energies were 37% too low, largely as they leave out the ions beyond the cell.", "light": "Missed. All 16 energies were too low, by 0.45 eV on average (17%; DD-r²SCAN's missed by 12% and HISS's by 11%) and by up to 1.3 in ZnO, though changes over 0.2 eV within a host all had the right sign. Ten widths in GaN were within 11% on average, but their order was unreliable.", "cross_sections": "Missed badly. 30 of 44 got a value. The 16 that release under three times their relaxation energy were off by a median factor of 10, and by up to 10⁵. The other 14 were off by a median factor of about 6,000, and by up to 10¹⁰ or more, nearly all too low, as were all 7 at attractive centres.", "barriers": "Missed. The cross-sections' own had a value for only 11, which missed by 0.02 eV on average, or as much as their size. Of the 16 classical barriers on the curves, 8 were under 0.1 eV, and the rest were 0.12 to 2.3 eV. So a high barrier or a small cross-section here doesn't show that the real capture is slow."}, "known_error": "A random sample, of 69 levels of 25 defects, was repeated in HSE06 in a cell about twice as large, at one k-point. In gaps over 2 eV the levels moved by 0.3% of the gap on average, the relaxation energies by 1.5% of their mean and the barriers by 5% of theirs. In narrower gaps those were 1.3%, 7% and 27%, the last mostly in a few cases. Cross-sections typically moved under twofold, but at worst by over 10⁵ (in Ge). By the later, fuller set of those repeats, about one in nine distances between the minima, and one in seven Huang–Rhys factors, moved by 10% or more. Searching 26 crossings in all coordinates changed their barriers by about 20% of their mean, and lowered 5 by over 0.1 eV. In a small cell, VASP's HSE06 repeated 172 sums of the two relaxation energies to 0.3% of their mean in the wider gaps, and to 0.5% in the narrower. In one more it ended in another electronic state, and was 55% higher. A barrier that rests on an extended curve is rough. Searching 61 defects again, with three times the random moves, found a lower state at 7 of their 183 stable charges (4%).", "definitions": "Q is the mass-weighted distance along the straight line from the higher charge's minimum (x = 0) to the lower's (x = 1). A charge's relaxation energy is its energy at the other's structure above its own minimum. Its phonon energy is from the cell's curvature along Q about that minimum, and its Huang–Rhys factor counts the phonons in its relaxation. A barrier on the curves is the least classical energy at which the two states meet, with the carrier at its band's edge. Tunnelling or a crossing off the line can make a real activation energy far lower, and a repulsive centre's field adds to it. Marcus's is (released − λ)²/4λ, for the mean relaxation energy λ, where the two are within twofold. A capture is inverted if it releases more than the final charge's relaxation energy. Light's energies are vertical ones, between the level and that band's edge. They're given where they lie in the gap and both charges keep the carrier on the defect, and don't show that it glows. A width is at half height, for a Gaussian. It takes one vibration along the line for all those in the cell, and so is narrower than they would give wherever soft and stiff ones both take part. A cross-section is for direct capture by many phonons alone, into one final structure, and is the coefficient over √(3kT/m), with the density-of-states mass. It leaves out capture through excited or hydrogen-like states, other vibrations, Auger capture and light, so a real one can be far larger. The carrier is taken to be in its band, though many oxides trap holes by themselves. A host's atom between the sites, with an empty site beside it, has sometimes just swung aside by about 1 Å, with its bonds whole. A small v is a vacancy.", "notes_with_values_in_HSE06_unless_they_name_another_method": ["Some of these results are doubtful; see the notes after them."], "band_gap_eV": {"HSE06": 5.59, "DD-r²SCAN": 6.65, "HISS": 6.62, "r²SCAN": 4.91}, "level_above_valence_band_eV": {"HSE06": 0.25, "DD-r²SCAN": 0.74, "HISS": 0.63, "r²SCAN": -0.11}, "distance_between_the_minima_u½Å": {"HSE06": 1.06, "DD-r²SCAN": 1.14, "HISS": 1.21, "r²SCAN": 0.74}, "longest_move_of_an_atom_Å": {"HSE06": 0.09, "DD-r²SCAN": 0.1, "HISS": 0.12, "r²SCAN": 0.06}, "part_of_each_relaxation_energy_from_ions_beyond_the_cell_eV": 0.2, "states": [{"charge": 1, "net_spin_μB": 1, "structure_in_HSE06": "One Zr lies on a 4-fold site of Al, with 5 N at 2.03 to 2.91 Å. One Mg lies on a 4-fold site of Al, with 4 N at 1.99 to 2.18 Å. Those two atoms are 3.12 Å apart.", "relaxation_is_a_rough_one_from_an_extended_curve_in": "HSE06 and r²SCAN", "relaxation_energy_eV": {"HSE06": 0.59, "DD-r²SCAN": 0.71, "HISS": 0.83, "r²SCAN": 0.36}, "phonon_energy_meV": {"HSE06": 57, "DD-r²SCAN": 60, "HISS": 60, "r²SCAN": 46}, "Huang_Rhys_factor": {"HSE06": 8.6, "DD-r²SCAN": 10.0, "HISS": 12.0, "r²SCAN": 5.3}}, {"charge": 0, "net_spin_μB": 0, "structure_in_HSE06": "One Zr lies on a 4-fold site of Al, with 5 N at 2.01 to 2.92 Å. One Mg lies on a 4-fold site of Al, with 4 N at 2.02 to 2.06 Å. Those two atoms are 3.18 Å apart.", "relaxation_energy_eV": {"HSE06": 0.77, "DD-r²SCAN": 0.89, "HISS": 0.97, "r²SCAN": 0.48}, "phonon_energy_meV": {"HSE06": 68, "DD-r²SCAN": 69, "HISS": 69, "r²SCAN": 67}, "Huang_Rhys_factor": {"HSE06": 10.0, "DD-r²SCAN": 12.0, "HISS": 13.0, "r²SCAN": 6.0}}], "electron_capture": {"reaction": "Mg_Al–Zr_Al(+1) + e⁻ → Mg_Al–Zr_Al(0)", "centre": "attractive", "energy_released_eV": {"HSE06": 5.35, "DD-r²SCAN": 5.91, "HISS": 5.98, "r²SCAN": 5.02}, "barrier_on_the_curves_eV": {"HSE06": "over 2.5", "DD-r²SCAN": "over 2.5", "HISS": "over 2.5", "r²SCAN": "over 2.5"}, "Marcus's_barrier_eV": {"HSE06": "over 2.5", "DD-r²SCAN": "over 2.5", "HISS": "over 2.5", "r²SCAN": "over 2.5"}, "emitted_light_eV": {"HSE06": 4.58, "DD-r²SCAN": 5.03, "HISS": 5.01, "r²SCAN": 4.54}, "its_width_at_0_K_eV": {"HSE06": 0.59, "DD-r²SCAN": 0.62, "HISS": 0.64, "r²SCAN": 0.52}, "absorbed_light_that_frees_the_carrier_eV": {"DD-r²SCAN": 6.62}, "doubts_on_the_cross_section": "In HSE06 the capture releases over three times its relaxation energy, where one vibration gives far too little, and other routes usually take over. An attractive centre often captures much faster through its hydrogen-like states.", "direct_multiphonon_cross_section_at_300_K_cm²": {"HSE06": "under 1e-24", "DD-r²SCAN": "under 1e-24", "HISS": "under 1e-24", "r²SCAN": "under 1e-24"}, "in_HSE06": {"coupling_eV_per_u½Å": 0.019, "coupling_taken_at": "Mg_Al–Zr_Al(+1)", "Sommerfeld_factor_at_300_K": 11.0}}, "hole_capture": {"reaction": "Mg_Al–Zr_Al(0) + h⁺ → Mg_Al–Zr_Al(+1)", "centre": "neutral", "energy_released_eV": {"HSE06": 0.25, "DD-r²SCAN": 0.74, "HISS": 0.63, "r²SCAN": -0.11}, "barrier_on_the_curves_eV": {"HSE06": 0.06, "DD-r²SCAN": 0.0, "HISS": 0.01}, "Marcus's_barrier_eV": {"HSE06": 0.07, "DD-r²SCAN": 0.0, "HISS": 0.02, "r²SCAN": 0.17}, "absorbed_light_that_frees_the_carrier_eV": {"HSE06": 1.02, "DD-r²SCAN": 1.62, "HISS": 1.6, "r²SCAN": 0.37}, "doubts_on_the_cross_section": "A value over 2.7e-14 cm² passes what s-wave scattering allows at 300 K, so it only shows that the capture is very fast.", "direct_multiphonon_cross_section_at_300_K_cm²": {"HSE06": 1.2e-14, "DD-r²SCAN": 8.6e-14, "HISS": 5.7e-14, "r²SCAN": 4.4e-17}, "its_range_among_the_hybrids_in_decades": 0.9, "in_HSE06": {"coupling_eV_per_u½Å": 0.14, "coupling_taken_at": "Mg_Al–Zr_Al(+1)", "Sommerfeld_factor_at_300_K": 1.0, "coefficient_at_300_K_cm³_per_s": 1.2e-07, "cross_section_cm²": {"150 K": 1.7e-14, "450 K": 1.1e-14}, "its_activation_energy_near_300_K_eV": -0.01}}, "agreement_between_methods": {"the_level_lies": {"in the gap's lower half": "HSE06, DD-r²SCAN and HISS", "outside the gap": "r²SCAN"}, "the_lower_barrier_on_the_curves_is": {"the hole's": "HSE06, DD-r²SCAN, HISS and r²SCAN"}, "the_electron's_capture_is": {"inverted": "HSE06, DD-r²SCAN, HISS and r²SCAN"}, "the_hole's_capture_is": {"not inverted": "HSE06, HISS and r²SCAN", "inverted": "DD-r²SCAN"}, "range_of_λ_among_the_hybrids_as_percent_of_its_mean": 27}, "atoms_in_HSE06": {"orbital_that_takes_the_carrier": "By Löwdin's projections at x = 0.5 and one k-point, which can make like atoms differ, it has 52% on N7 (mostly p), 6% on N8 (mostly p), 6% on N10 (mostly p), 6% on N9 (mostly p) and 5% on N1 (mostly p), and 7% on the half of the atoms that is furthest from the defect.", "bonds_and_near_distances_that_change_most_Å_from_+1_to_0": ["N7–Mg1 2.182 → 2.022", "Al3–N7 1.912 → 1.846", "N7–Al1 1.912 → 1.847", "Al2–N7 1.913 → 1.848", "N3–Mg1 2.022 → 2.061", "N2–Mg1 1.986 → 2.017"], "columns": "atom | place at x = 0, in Å from the defect's middle | move to x = 1, in Å | moments at x = 0 and 1, in μB | Bader charges likewise", "nearest_atoms": ["Zr1 | 0.00 -0.93 -1.26 | 0.00 0.01 0.00 | 0.00 0.00 | 2.34 2.34", "Mg1 | 0.00 0.93 1.26 | 0.00 -0.01 0.08 | 0.04 0.00 | 1.68 1.68", "N1 | -1.67 1.85 0.70 | 0.00 0.00 -0.02 | 0.03 0.00 | -2.44 -2.46", "N2 | 1.67 1.85 0.70 | 0.00 0.00 -0.02 | 0.03 0.00 | -2.44 -2.46", "N3 | 0.00 -1.03 0.77 | 0.00 -0.01 -0.03 | 0.02 0.00 | -2.21 -2.21", "N4 | 1.70 -1.90 -1.82 | 0.00 0.00 -0.01 | 0.00 0.00 | -2.27 -2.27", "N5 | -1.70 -1.90 -1.82 | 0.00 0.00 0.00 | 0.00 0.00 | -2.27 -2.27", "N6 | 0.00 1.05 -1.78 | 0.00 0.01 -0.02 | 0.00 0.00 | -2.28 -2.28", "N7 | 0.00 0.88 3.44 | 0.00 0.00 -0.08 | 0.58 0.00 | -1.92 -2.46", "Al1 | 1.62 1.82 3.81 | -0.07 -0.04 0.01 | 0.02 0.00 | 2.48 2.48", "Al2 | -1.62 1.82 3.82 | 0.07 -0.04 0.00 | 0.02 0.00 | 2.48 2.48", "Al3 | 0.00 -0.99 3.82 | 0.00 0.08 0.00 | 0.02 0.00 | 2.48 2.48", "N8 | 1.55 1.77 5.70 | 0.01 0.01 0.02 | 0.05 0.00 | -2.44 -2.48", "N9 | -1.55 1.78 5.71 | -0.01 0.01 0.02 | 0.05 0.00 | -2.44 -2.48", "N10 | 0.00 -0.92 5.71 | 0.00 -0.01 0.02 | 0.05 0.00 | -2.44 -2.48"]}, "curves_in_HSE06": {"columns": "x | Q in u½Å | the cell's energy in eV above its own minimum, of Mg_Al–Zr_Al(+1) | of Mg_Al–Zr_Al(0). Brackets mark a point that the curve leaves out, as one charge's electrons are changing their state there or before it, and a dash one that wasn't obtained.", "points": ["-2.45 | -2.59 | 2.590 | 5.922", "-1.79 | -1.89 | 1.394 | 4.014", "-1.17 | -1.23 | 0.600 | 2.519", "-0.58 | -0.61 | 0.147 | 1.383", "0.00 | 0.00 | 0.000 | 0.573", "0.25 | 0.26 | 0.026 | 0.327", "0.50 | 0.53 | 0.102 | 0.148", "0.75 | 0.79 | 0.218 | 0.037", "1.00 | 1.06 | (0.358) | 0.000", "1.49 | 1.57 | (0.639) | 0.148", "1.97 | 2.08 | – | 0.613", "2.45 | 2.58 | – | 1.416", "2.93 | 3.09 | – | 2.620"]}, "host_crystal": {"primitive_cell_Å": ["3.1071 0.0000 0.0000", "-1.5536 2.6908 0.0000", "0.0000 0.0000 4.9789"], "supercell_matrix": [[-4, 0, 0], [1, -2, 2], [2, 5, 0]], "nearest_image_Å": 12.4, "means_over_directions_in_r²SCAN": {"optical_permittivity": 4.24, "static_permittivity": 8.23, "mean_longitudinal_optical_phonon_meV": 113}, "masses_of_one_band_and_valley_in_HSE06": {"electron": {"density_of_states": 0.3, "harmonic_mean": 0.3}, "hole": {"density_of_states": 1.6, "harmonic_mean": 0.64}}}, "notes_on_the_results": {"notes_with_values_in_HSE06_unless_they_name_another_method": ["This Mg_Al–Zr_Al(0) lies 0.02 eV above the lowest that was found at that charge. The level between the two charges' lowest states is at 0.23 eV from the valence band's edge.", "In r²SCAN the level lies outside the gap, so one of the two charges would give up its carrier to a band."]}, "run_times": ["HSE06 relaxation and search for lower electronic states in our DFT code, 3 runs (160 atoms): 19 to 24 s each on one H100.", "HSE06 in our DFT code: both charges' relaxations, the points of both curves, and the searches for lower electronic states (160 atoms): 116 s on one H100.", "HSE06 relaxation of the perfect supercell, and band edges in the primitive cell, in our DFT code (160 atoms): 16 s on one H200.", "HSE06 electron–phonon couplings with the band edges in our DFT code (160 atoms): 89 s on one H100.", "DD-r²SCAN in our DFT code: both charges' relaxations, the points of both curves, and the searches for lower electronic states (160 atoms): 156 s on one H100.", "DD-r²SCAN relaxation of the perfect supercell, and band edges in the primitive cell, in our DFT code (160 atoms): 17 s on one H200.", "HISS in our DFT code: both charges' relaxations, the points of both curves, and the searches for lower electronic states (160 atoms): 168 s on one H100.", "HISS relaxation of the perfect supercell, and band edges in the primitive cell, in our DFT code (160 atoms): 34 s on one H200.", "r²SCAN in our DFT code: both charges' relaxations, the points of both curves, and the searches for lower electronic states (160 atoms): 410 s on 32 vCPUs (Intel Xeon 6975P-C).", "r²SCAN relaxation of the perfect supercell, and band edges in the primitive cell, in our DFT code (160 atoms): 12 s on one H200."]}